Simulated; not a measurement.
{"formula": "Ag3VS4", "space_group": "Pmn2_1", "property": "Seebeck coefficient against doping and temperature", "of": {"carriers": "holes"}, "method": {"name": "Boltzmann equation at a constant relaxation time, on HSE06's bands with spin–orbit coupling, as our own script fitted them to its levels and r²SCAN's", "program": "The DFT code and BoltzTraP2 26.3.1", "known_error": "In our tests on 16 doped crystals with gaps under 1 eV in r²SCAN, it missed 66 measured coefficients by 20 μV/K in the median, and nine in ten by under 70."}, "notes": ["BoltzTraP2 interpolated the bands from 159 k-points that symmetry leaves distinct, and misses further points near the edges by about 2 meV.", "Each mass is that of one parabolic band with as many holes and the same conductivity or Seebeck coefficient.", "The values without an axis are for grains of all orientations side by side.", "While one sign of carrier conducts, the coefficient depends on how the relaxation time changes with energy, and not on its length. The second set of values has scattering in proportion to the density of states, which in doped crystals missed measurements by more, nearly always falling short, and sometimes had the wrong sign.", "The highest power factor is sought among the dopings of 10¹⁷ to 10²¹ per cm³ that give the coefficient the carriers' own sign, and leave the Fermi level within 0.5 eV of the gap.", "Doping only moves the Fermi level in the static crystal's bands, which is crude at 10²¹ per cm³. Phonon drag and polarons are left out, and whether the crystal can be so doped or so heated isn't calculated.", "The remaining notes are on the crystal's structure and ground state.", "r²SCAN puts Cu's and Ag's filled d levels too high, so such a compound's gap is typically 0.6 to 1.1 eV too narrow, and can close."], "values": {"net_doping_per_cm3": [1e+18, 1e+19, 1e+20, 1e+21], "seebeck_coefficient_microvolt_per_K": {"300 K": [480, 288, 134, 28], "600 K": [596, 400, 214, 71], "900 K": [657, 463, 271, 111]}, "seebeck_coefficient_with_scattering_by_density_of_states_microvolt_per_K": {"300 K": [399, 207, 58, -4], "600 K": [506, 309, 130, 10], "900 K": [572, 375, 185, 36]}, "seebeck_coefficient_by_axis_microvolt_per_K": {"a": {"300 K": [488, 297, 145, 24], "600 K": [605, 408, 220, 52], "900 K": [655, 459, 264, 85]}, "b": {"300 K": [470, 277, 117, -4], "600 K": [568, 371, 183, 50], "900 K": [629, 434, 242, 102]}, "c": {"300 K": [486, 294, 144, 52], "600 K": [623, 426, 244, 106], "900 K": [690, 501, 310, 146]}}, "conductivity_over_relaxation_time_1e18_per_ohm_m_s": {"300 K": [0.035, 0.35, 3.2, 18], "600 K": [0.028, 0.28, 2.6, 16], "900 K": [0.022, 0.22, 2.1, 14]}, "conductivity_over_relaxation_time_by_axis_1e18_per_ohm_m_s": {"a": {"300 K": [0.041, 0.4, 3.9, 26], "600 K": [0.035, 0.35, 3.3, 21], "900 K": [0.028, 0.27, 2.6, 18]}, "b": {"300 K": [0.043, 0.42, 3.6, 10], "600 K": [0.029, 0.29, 2.5, 10], "900 K": [0.02, 0.2, 1.8, 9.8]}, "c": {"300 K": [0.022, 0.22, 2.1, 18], "600 K": [0.02, 0.2, 1.9, 17], "900 K": [0.018, 0.18, 1.8, 16]}}, "undoped_seebeck_coefficient_microvolt_per_K": {"900 K": 395}, "undoped_seebeck_coefficient_with_scattering_by_density_of_states_microvolt_per_K": {"900 K": 725}, "undoped_seebeck_coefficient_by_axis_microvolt_per_K": {"a": {"900 K": 701}, "b": {"900 K": 539}, "c": {"900 K": 21}}, "undoped_conductivity_over_relaxation_time_1e18_per_ohm_m_s": {"900 K": 0.0021}, "undoped_conductivity_over_relaxation_time_by_axis_1e18_per_ohm_m_s": {"a": {"900 K": 0.0022}, "b": {"900 K": 0.0017}, "c": {"900 K": 0.0025}}, "undoped_carriers_of_each_sign_per_cm3": {"900 K": 7.3e+16}, "fermi_level_below_the_valence_band_top_eV": {"300 K": [-0.08, -0.01, 0.07, 0.25], "600 K": [-0.22, -0.1, 0.03, 0.23], "900 K": [-0.4, -0.22, -0.04, 0.2]}, "conductivity_mass_in_electron_masses": {"300 K": [0.8, 0.81, 0.89, 1.6], "600 K": [1.0, 1.0, 1.1, 1.7], "900 K": [1.3, 1.3, 1.4, 1.9]}, "seebeck_mass_in_electron_masses": {"300 K": [0.9, 0.93, 1.1, 0.94], "600 K": [1.1, 1.1, 1.2, 1.2], "900 K": [1.2, 1.2, 1.2, 1.4]}, "highest_power_factor_over_relaxation_time_1e10_W_per_m_K2_s": {"300 K": 5.8, "600 K": 13, "900 K": 20}, "doping_at_that_power_factor_per_cm3": {"300 K": 1e+20, "600 K": 2e+20, "900 K": 4e+20}, "seebeck_coefficient_at_that_power_factor_microvolt_per_K": {"300 K": 114, "600 K": 157, "900 K": 164}, "gap_of_these_bands_eV": 1.38}, "structure": {"cell": {"a": 7.736, "b": 6.824, "c": 6.692}, "sites": [["Ag", "2a", 0, 0.1507, 0], ["Ag", "4b", 0.2487, 0.3221, 0.4933], ["V", "2a", 0, 0.8218, 0.5137], ["S", "2a", 0, 0.1193, 0.626], ["S", "2a", 0, 0.8242, 0.1921], ["S", "4b", 0.2309, 0.6716, 0.6204]], "relaxed_in": "r²SCAN", "starting_structure": "a calculated one from the Alexandria database"}, "ground_state": {"method": "r²SCAN", "program": "dft", "energy_above_hull_meV_per_atom": 0, "magnetic_order": "none"}, "notes_on_the_results": {"notes": ["The bands are r²SCAN's, corrected by a fit to HSE06's own levels at 38 k-points. Near the edges the fit misses a point that is left out of it by about 3 meV, on average.", "The bands have a gap of 1.38 eV, against a gap of 0.81 eV in r²SCAN with spin–orbit coupling.", "Within 0.3 eV of their top, the valence bands have maxima at the zone-boundary point k = (0, 0.5, 0) (one valley) and at Γ (one valley, 0.07 eV lower). Here k is in the reciprocal axes of the conventional cell. Valleys with a barrier of under 15 meV between them count as one.", "The undoped values hang on the gap, and the coefficient above all on the assumption that electrons and holes have the same relaxation time. At 900 K they hold only for a perfect crystal, since a real one's defects can outnumber so few carriers. At 300 and 600 K the gap is too wide for the sums to give them."]}, "run_times": {"this_property": ["r²SCAN+SOC single point with band energies, 7 runs (16 atoms, 54 k-points): from 26 s (bands at 8 k-points) to 61 s (bands at 66 k-points) on 16 vCPUs (AMD EPYC), summing to 4.5 min.", "Gaussian-process model of a hybrid's correction to the bands, 3 runs: 1 to 2 s each on 4 vCPUs (AMD EPYC), summing to 5 s.", "HSE06+SOC single point with band energies, 5 runs (16 atoms, 3×3×3 k-mesh, bands at 6 k-points, light settings): 93 s to 3.2 min each on 32 vCPUs (AMD EPYC), summing to 12 min.", "BoltzTraP2, band interpolation and Boltzmann transport (16 atoms, 32 bands, 159 irreducible k-points): 7 s on 4 vCPUs (AMD EPYC).", "BoltzTraP2, band interpolation and search for valleys (16 atoms, 32 bands, 159 irreducible k-points): 3 s on 4 vCPUs (AMD EPYC).", "Together these used 7.4 vCPU-hours."]}}